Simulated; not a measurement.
{"formula": "LaGeI", "space_group": "P-3m1", "property": "electric field gradients and quadrupole couplings", "method": {"name": "r²SCAN+rVV10", "program": "dft", "known_error": "In our tests on 74 crystals, 83 quadrupole couplings of various elements lay typically 10% from the measured ones, and within 25% four times in five, though small ones can be far off."}, "notes": ["The gradients are for atoms at rest. Vzz is the tensor's principal value of largest size. A coupling is the size of eQVzz/h, for the isotope's tabulated quadrupole moment Q (Stone, IAEA, INDC(NDS)-0833, 2021).", "Spin–orbit coupling is left out, which can move the gradients at and beside I. In our tests it moved some heavy elements' by next to nothing, and Bi's in Bi₂Se₃ by over half."], "caution": "Some of these results are doubtful; see the notes after them.", "values": {"sites": {"La": {"Vzz_1e21_V_per_m2": -2.25, "asymmetry": 0.0, "isotope": "139La", "quadrupole_coupling_size_MHz": 11.2, "highest_NQR_line_MHz": 2.4}, "Ge": {"Vzz_1e21_V_per_m2": -11.6, "asymmetry": 0.0, "isotope": "73Ge", "quadrupole_coupling_size_MHz": 55.1, "highest_NQR_line_MHz": 9.19}, "I": {"Vzz_1e21_V_per_m2": 0.75, "asymmetry": 0.0, "Vzz_axis": "along c", "isotope": "127I", "quadrupole_coupling_size_MHz": 12.6, "highest_NQR_line_MHz": 3.77}}}, "structure": {"cell": {"a": 4.39, "c": 11.65}, "sites": [["La", "2c", 0, 0, 0.1751], ["Ge", "2d", "1/3", "2/3", 0.0103], ["I", "2d", "1/3", "2/3", 0.6444]], "relaxed_in": "r²SCAN+rVV10", "starting_structure": "a calculated one from the Materials Project"}, "ground_state": {"method": "r²SCAN+rVV10", "program": "dft", "energy_above_hull_meV_per_atom": 9, "magnetic_order": "none"}, "notes_on_the_results": {"notes": ["At I, a coarser mesh of k-points changes the gradient by 7%.", "By Löwdin's projections, I's p orbital along the axis of Vzz holds 1.75 electrons, and the two across it 1.75 each on average. These counts move charge from anions to cations, so they compare only between sites with like neighbours, and to about 0.03 electron. In our tests an imbalance of under 0.2 electron followed the gradient poorly.", "At La and Ge, a coarser mesh of k-points may change the gradient by up to a quarter, or by 0.04 × 10²¹ V/m² where it is small."]}, "run_times": {"this_property": ["r²SCAN+rVV10 single point with electric field gradients, 2 runs (6 atoms): 12 s (1,125 k-points) and 17 s (2,541 k-points) on 16 vCPUs (AMD EPYC).", "r²SCAN+rVV10 single point (6 atoms, 605 k-points): 42 s on 4 vCPUs (AMD EPYC).", "Together these used 11 vCPU-minutes."]}}